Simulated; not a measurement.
{"formula": "BaHo2S4", "space_group": "Pnma", "property": "relaxed structure and formation energy", "method": {"name": "r²SCAN+rVV10", "program": "our DFT code", "known_error": "On compounds with a large volume per atom in our tests, it missed measured formation enthalpies by 0.06 eV per atom and volumes by 1.7% on average. Its competing phases and elements may have used any of our builds. Put on one zero, their energies agreed within 0.13 meV per atom in nine of ten, but about one magnetic run in fifty ended in another state."}, "notes": ["A learned potential took the relaxation's first steps, and DFT finished it. No distortion of lower symmetry was looked for, except any that an order of spins or orbitals brings, so the crystal may be unstable against one.", "The hull is built from a list of measured and predicted phases of these elements, in the same method. Most of those were relaxed by a learned potential and then loosely by DFT, which in a few left the potential's cell as it was.", "A label such as Ho1 counts that element's sites, in the structure's order.", "Ho is calculated as trivalent, with its 4f electrons held in the core, so their moment and levels are left out. Its PAW file is pslibrary's, regenerated with an added f projector that was set by agreement with VASP.", "Holding 4f in the core leaves false steps in formation energy from one lanthanide to the next. The energy above the hull mostly cancels these steps. A frozen 4f shell overstates the lanthanides' contraction. In our r²SCAN tests against measured cells, insulators' volumes were typically 2% too large with Pr or Nd and 1 to 2% too small with Dy to Tm, against 0.5% too large with Y, La or Lu.", "The gap in r²SCAN+rVV10 is usually too narrow, but the 4f levels that are left out, above all Pr's and Tb's, can really lie inside a wide gap, and make the real one narrower still."], "structure": {"cell": {"a": 12.178, "b": 4.003, "c": 14.414}, "sites": [["Ba", "4c", 0.2423, 0.25, 0.1622], ["Ho", "4c", 0.0673, 0.25, 0.3918], ["Ho", "4c", 0.0787, 0.25, 0.8985], ["S", "4c", 0.0815, 0.25, 0.5771], ["S", "4c", 0.2925, 0.25, 0.8378], ["S", "4c", 0.3756, 0.25, 0.5232], ["S", "4c", 0.4778, 0.25, 0.2829]], "relaxed_in": "r²SCAN+rVV10", "before_relaxation": {"source": "a calculated one from the Materials Project", "space_group": "Pnma", "cell": {"a": 12.274, "b": 4.028, "c": 14.477}, "sites": [["Ba", "4c", 0.243, 0.25, 0.1614], ["Ho", "4c", 0.0675, 0.25, 0.3913], ["Ho", "4c", 0.078, 0.25, 0.8981], ["S", "4c", 0.0801, 0.25, 0.5766], ["S", "4c", 0.2921, 0.25, 0.8388], ["S", "4c", 0.3769, 0.25, 0.5225], ["S", "4c", 0.4783, 0.25, 0.283]]}}, "values": {"formation_energy_eV_per_atom": -2.515, "energy_above_hull_meV_per_atom": 0, "band_gap_eV": 2.03, "gap_is_direct": true, "least_direct_gap_eV": 2.03, "density_g_per_cm3": 5.63, "volume_Å3_per_atom": 25.1, "magnetic_order_without_4f_moments": "none", "dimensions_of_bonding": 3, "is_polar": false, "nearest_neighbours_Å": {"Ho–S": 2.68, "Ba–S": 3.17}, "neighbours": {"Ba": "8 S at 3.17 to 3.35 Å", "Ho1 and Ho2": "6 S at 2.68 to 2.75 Å [HoS₆ octahedron, angles 83 to 104°]", "S1 and S3": "3 Ho at 2.68 to 2.75 Å and 2 Ba at 3.17 to 3.18 Å", "S2": "3 Ho (2 at 2.74 and 1 at 2.75 Å) and 2 Ba at 3.25 Å", "S4": "3 Ho (2 at 2.69 and 1 at 2.74 Å) and 2 Ba at 3.32 and 3.35 Å"}, "shortest_distances_of_other_pairs_Å": {"Ba–Ho": 3.94}, "lowest_mixture_of_other_formulas": [{"formula": "Ho2S3", "space_group": "Pnma", "share_of_atoms": 0.714, "formation_energy_eV_per_atom": -2.435, "structure_is_from": "the Materials Project"}, {"formula": "BaS", "space_group": "Fm-3m", "share_of_atoms": 0.286, "formation_energy_eV_per_atom": -2.448, "structure_is_from": "the Materials Project"}], "energy_above_that_mixture_meV_per_atom": -76}, "measured": ["Measured: density 5.5 g/cm³ (CaFe2O4 type, X-ray density)."], "notes_on_the_results": {"notes": ["Through its 8 S, Ba shares faces with 2 Ba and 2 Ho, edges with 5 Ho, and corners with 2 Ba and 8 Ho. Through its 6 S, Ho1 shares faces with 2 Ba, edges with 4 Ho, and corners with 6 Ba and 4 Ho (Ho–S–Ho 120 to 132°). Through its 6 S, Ho2 shares edges with 5 Ba and 4 Ho, and corners with 2 Ba and 4 Ho (Ho–S–Ho 120 to 132°).", "The formation energy is relative to bcc Ba, hcp Ho (taken without spin, though weak 5d moments would lower that metal by about 20 meV per atom in r²SCAN with 4f frozen) and orthorhombic S₈.", "Learned potentials relaxed some other structures of this formula and put them higher, and DFT didn't calculate them. The nearest are in space groups I4_1/amd and Fd-3m, and are estimated to lie about 125 and 150 meV per atom higher.", "The relaxed crystal is itself among the listed phases, one from the Materials Project, and the Materials Project or the COD lists a sample in its space group.", "No moments survive from a start with parallel spins.", "The band gap is direct, at Γ."]}, "run_times": {"relaxation_and_ground_state": ["The learned potential PET-OMat, first guess at the structure, which DFT may not use (28 atoms): 8 s on 4 vCPUs (AMD EPYC).", "Our DFT code, r²SCAN+rVV10 single point, 2 runs (28 atoms): 17 s (81 k-points) and 19 s (12 k-points, spin-polarised) on 16 vCPUs (AMD EPYC).", "Our DFT code, r²SCAN+rVV10 relaxation (28 atoms, 12 k-points, 5 steps): 17 s on 16 vCPUs (AMD EPYC).", "Our DFT code, r²SCAN+rVV10 single point with band energies (28 atoms, 12 k-points, bands at 45 k-points): 24 s on 16 vCPUs (AMD EPYC).", "Our DFT code, r²SCAN+rVV10 single point with band energies (28 atoms, 12 k-points, bands at 4 k-points): 24 s on 4 vCPUs (AMD EPYC).", "Together these used 23 vCPU-minutes."]}}